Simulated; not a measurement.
{"formula": "La3YMg2", "space_group": "P2/m", "property": "magnetic ground state among collinear orders", "method": {"name": "r²SCAN", "program": "dft", "known_error": "On metals with no moment on V to Ni or in an f shell in our tests, it told rightly whether a magnet has a net moment or is an antiferromagnet in 4 of 7, gave moments to 7 of 18 that have no magnetic order, and made weak magnets' moments several times too large. Its competing phases and elements may have used any of our builds. Put on one zero, their energies agreed within 0.13 meV per atom in nine of ten, but about one magnetic run in fifty ended in another state."}, "notes": ["The moments are spins alone, and a site's is that within a sphere whose radius is about 0.4 of its atom's shortest bond.", "A label such as La2 counts that element's sites, in the structure's order."], "caution": "Some of these results are doubtful; see the notes after them.", "values": {"magnetic_order": "antiferromagnetic", "kind_of_order_is_decided_in_this_method": true, "net_moment_μB_per_formula_unit": 0.0, "site_moments_μB": {"La2": [0.04, -0.04], "La1": [0.22, -0.22], "La3": [0.12, -0.12], "Y": [0.13, -0.13]}, "list_of_orders": [{"order": "spins opposed in all of the La–La pairs at 4.88 Å", "energy_meV_per_magnetic_atom": -1.3}, {"order": "parallel spins (0.4 μB on Y)", "energy_meV_per_magnetic_atom": 0}, {"order": "another order (0.1 μB on La and 0.3 μB on Y)", "energy_meV_per_magnetic_atom": 5.7}]}, "structure": {"cell": {"a": 7.973, "b": 3.893, "c": 13.449, "beta": 107.02}, "sites": [["La", "2m", 0.0826, 0, 0.176], ["La", "2m", 0.2623, 0, 0.5094], ["La", "2m", 0.397, 0, 0.8036], ["Y", "2n", 0.2744, 0.5, 0.003], ["Mg", "2n", 0.0546, 0.5, 0.6513], ["Mg", "2n", 0.3973, 0.5, 0.3381]], "relaxed_in": "r²SCAN", "starting_structure": "a calculated one from the Alexandria database"}, "ground_state": {"method": "r²SCAN", "program": "dft", "energy_above_hull_meV_per_atom": 30}, "notes_on_the_results": {"notes": ["By their coarse meshes of k-points, the list's energies can be several meV off.", "The crystal's relaxation began in space group P4/mmm with 6 atoms in the primitive cell, and didn't keep that symmetry.", "Spins are parallel out to 3.67 Å, and opposed in half of the La1–Y pairs at 3.69 Å and in none of the La1–La1 pairs at 3.89 Å. The spins form (101) layers 2.8 to 3.1 Å apart, two up and two down. In the usual tetragonal axes of the undistorted crystal, they are (103) layers. DFT often gives a metal weak moments that the real one lacks, so this one's may not be real.", "This is the lowest state found from 14 collinear starts. The list's distances and energies, per magnetic atom, are from rougher runs with fewer k-points, on the structure relaxed from parallel spins. The order that ends lowest has 1/4 of La–Y at 3.69 Å and half of La–La at 4.88 Å opposed. With the two compared states relaxed and with the full k-points, this state lies 4.6 meV per magnetic atom below parallel spins. The list leaves out further states, from +6.3 up. The atoms that count as magnetic here are 2/3 of the La and all of the Y."]}}